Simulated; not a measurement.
{"material": "amorphous Ge₁₉Se₆₉.₇Te₁₁.₃", "family": "chalcogenide glasses", "design": {"Ge": 19, "As": 0, "Sb": 0, "Si": 0, "Ga": 0, "chalcogens": {"Se": 86, "Te": 14}}, "nominal_atomic_percent": {"Ge": 19, "Se": 69.66, "Te": 11.34}, "method": "A learned potential (a NEP fitted to r²SCAN-D3) cooled 16 melts of about 400 atoms from 1400 K at 0.5 K/ps in LAMMPS. The melts were cooled under 0.1 GPa, which was then released. The densities and neighbours are the potential's, at 300 K, over the 16 that stayed amorphous. The mean coordination counts an atom's neighbours, which lie within 1.18 times the sum of the covalent radii. The neighbours are counted in the same way. The rest are means over small cells, which the potential quenched faster. r²SCAN-D3 in the DFT code relaxed the atoms without spin, in a cell whose volume the potential had set, and HSE06 was run on the result. A gap lies between a cell's highest filled and lowest empty levels at Γ. The gap without tail states leaves about four orbitals per hundred atoms out of each band. The formation energy is from the elements' crystals, with no correction. The quench is many orders of magnitude faster than any real melt's, and the glass has no hydrogen or pores, so a deposited film may be denser or lighter. This composition may crystallise or unmix when it is really melted. In tests r²SCAN-D3 lowered the potential's resting cells by 20 to 75 meV/atom, so the potential's structures are approximate.", "check_against_measurements": {"summary": "This method's density was compared with 44 bulk chalcogenide glasses. It was 5% low on average and 12% low at worst, and a change between any two was off by 4.4% (root mean square). Between like glasses of one series it did no better than keeping the volume of an atom constant. The error follows the composition, for a reason that is unchecked. Ge–As–Se glasses with at most 25% Ge and at least 60% Se were 6 to 10% too light and GeS₂ 12%, while selenides with 33 to 40% Ge were within 2%, glasses with Ga within about 3%, and tellurides 0 to 5% too light. The number density is the same quantity over the known mean mass, so it has the same errors. No deposited film was compared, and nor was any gap, formation energy or coordination number.", "properties": {"density": {"bar": "met", "least_change_taken_as_resolved": "13%"}, "number density": {"bar": "met", "least_change_taken_as_resolved": "13%"}}}, "density_g_per_cm3": {"mean": 4.199, "standard_error": 0.01}, "atoms_per_nm3": {"mean": 30.362, "standard_error": 0.073}, "mean_coordination": {"mean": 2.39, "standard_error": 0.001}, "formation_energy_ev_per_atom": {"mean": -0.08, "standard_error": 0.002}, "r2scan_gap_ev": {"mean": 1.126, "standard_error": 0.07}, "r2scan_gap_without_tail_states_ev": {"mean": 1.62, "standard_error": 0.043}, "hse06_gap_ev": {"mean": 1.627, "standard_error": 0.086}, "hse06_gap_without_tail_states_ev": {"mean": 2.182, "standard_error": 0.049}, "each_glass_density_g_per_cm3": [4.166, 4.197, 4.209, 4.234, 4.188, 4.254, 4.176, 4.209, 4.138, 4.236, 4.292, 4.152, 4.183, 4.167, 4.212, 4.17], "neighbours": {"Ge": {"Ge": {"number": 0.002, "distance_angstrom": 2.768}, "Se": {"number": 3.95, "distance_angstrom": 2.39}, "Te": {"number": 0.05, "distance_angstrom": 2.618}}, "Se": {"Ge": {"number": 1.077, "distance_angstrom": 2.39}, "Se": {"number": 0.65, "distance_angstrom": 2.374}, "Te": {"number": 0.277, "distance_angstrom": 2.578}}, "Te": {"Ge": {"number": 0.084, "distance_angstrom": 2.618}, "Se": {"number": 1.701, "distance_angstrom": 2.578}, "Te": {"number": 0.278, "distance_angstrom": 2.797}}}, "small_cells": {"asked": 6, "relaxed": 6, "with_hse06": 6, "whose_relaxation_ended_early": 0, "with_crystalline_order": 0}, "run_times": ["a learned potential's quench at 0.5 K/ps in LAMMPS, 4 melts to a run, 4 runs (399 to 401 atoms): 5,923 to 7,379 s each on 4 vCPUs (AMD EPYC).", "a learned potential's quench of 6 small cells in LAMMPS (79 atoms): 308 s on 4 vCPUs (AMD EPYC).", "r²SCAN-D3 relaxation, 6 runs (79 atoms): 323 to 891 s each on 16 vCPUs (AMD EPYC).", "r²SCAN-D3 single point, 6 runs (79 atoms): 10 to 37 s each on 16 vCPUs (AMD EPYC, Intel Xeon).", "HSE06 single point, 6 runs (79 atoms): 30 to 80 s each on 16 vCPUs (AMD EPYC, Intel Xeon)."]}